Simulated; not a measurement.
{"formula": "VO(PO4)", "space_group": "P4/n", "property": "point defect", "of": {"defect": "Cl on O's site", "site": ["O", "2c", 0.25, 0.25, 0.7458]}, "method": {"name": "r²SCAN+rVV10 supercell at one k-point, searched from several starting structures in PBEsol, relaxed in VASP, given its energies by single points in our DFT code, corrected for its size, and set against HSE06's band edges", "program": "VASP 6.6.1 for the supercells' structures, with our DFT code for their energies, our DFT code for the band edges and the permittivity, and pydefect 0.10.1 for the correction", "known_error": "Twenty donors' levels were 0.15 eV from measured ones on average, but the seven deeper than 0.1 eV were 0.4 off and the worst 1.4; formation energies were 0.5 eV off for Schottky and Frenkel pairs, nearly all in halides, and a like calculation of neutral oxygen vacancies was 0.8 eV off. All those tests but the oxygen vacancies' had VASP's energies for the supercells, and not our DFT code's. The cells weren't relaxed again in our DFT code, which would usually change the energies only slightly. A capture's relaxation and emission peak are more sensitive to that."}, "notes": ["Charges from +1 to −1 were calculated, in a supercell of 84 atoms whose images lie 9.7 Å apart. There, at one mean-value k-point, away from Γ, VASP relaxed eleven defect structures with PBEsol, and then, with r²SCAN+rVV10, the best at each charge that the defect held. A relaxation stops, often at its first step in the second functional, once it is predicted to gain under 4 meV more in the first or 8 meV in the second, and that gain is counted. One that runs out of steps may have up to 50 meV left. The size correction (after Kumagai and Oba) uses a static permittivity of 3.8 to 18.3 by axis. Of two sites it is on the one that is lowest at a charge of +1, by 0.76 eV in PBEsol. Its other charges were started only there, and on another site its levels may differ.", "Only the nearest neighbours are listed, so longer bonds may be left out. In such a compound of V, HSE06's gap may be too wide as well as too narrow, and the levels' depths err with it. The edges' error also passes into the formation energies of charged states, and of those with a shallow or localised carrier.", "The remaining notes are on the crystal's structure and ground state.", "The gap in r²SCAN+rVV10 is typically 20 to 30% too narrow, by our tests."], "caution": "Some of these results are doubtful; see the notes after them.", "structure": {"origin_choice": 2, "cell": {"a": 6.16, "c": 4.156}, "sites": [["V", "2c", 0.25, 0.25, 0.1235], ["P", "2a", 0.25, 0.75, 0], ["O", "2c", 0.25, 0.25, 0.7458], ["O", "8g", 0.0486, 0.7272, 0.7845]], "relaxed_in": "r²SCAN+rVV10", "starting_structure": "a calculated one from the Materials Project"}, "values": {"host_band_gap_eV": 3.1, "stable_charges": [1, 0], "further_charges_may_be_stable": true, "transition_levels": [{"charges": "+1/0", "above_valence_band_eV": 1.6, "below_conduction_band_eV": 1.5}], "formation_energy_with_fermi_level_at_valence_band_top_eV": {"+1": -0.43, "0": 1.17}, "formation_energy_with_fermi_level_in_mid_gap_eV": 1.12, "growth_for_these_energies": {"favours_the_defect": "most", "chemical_potentials_from_elements_at_0_K_eV": {"Cl": -1.2, "O": -1.58}, "in_equilibrium_with": ["Cl₂ gas at 1000 K and 1 bar", "solid VP₂O₇ from Alexandria", "solid V₄O₅(PO₄)₂ from the Materials Project"]}, "unpaired_electrons": {"+1": 0, "0": 1}, "capture_of_a_carrier": {"charge_before": 0, "captures": "hole", "zero_phonon_line_eV": 1.61, "relaxation_energy_eV": 0.5, "mean_phonon_energy_meV": 96, "huang_rhys_factor": 5.2, "classical_barrier_to_nonradiative_capture_eV": 0.6, "emission_peak_if_radiative_eV": 1.1, "emission_width_at_300_K_eV": 0.53}}, "ground_state": {"method": "r²SCAN+rVV10", "program": "our DFT code", "energy_above_hull_meV_per_atom": 21, "magnetic_order": "none"}, "notes_on_the_results": {"notes": ["Aligned by the mean electrostatic potential, HSE06's valence-band top lies 0.73 eV below r²SCAN+rVV10's, and its conduction-band bottom 0.56 eV above r²SCAN+rVV10's, whose gap is 1.81 eV with the supercell's settings. Unless it is said below, a deep level stays put while those edges move, so its depth changes by that edge's shift.", "The formation energies and levels are from single points in our DFT code with r²SCAN+rVV10, at the same k-point, on the structures that VASP relaxed: the perfect cell's and the defect's at charges of +1, 0 and −1. The elements' energies are our DFT code's too, as the chemical potentials are. The structures, the spins, the orbitals that decide which states count and the relaxation that follows a capture are VASP's. So are r²SCAN's own gap and band edges above, and the energy by which the perfect crystal traps a carrier, which therefore compares only roughly with the energies here.", "It isn't clear whether one of its orbitals shifts with a band edge from r²SCAN to HSE06, which leaves its acceptor level (between 2.21 and 3.10 eV above the valence-band top) unsettled.", "At a charge of +1, it has 1 V at 2.16 Å, where O had 1 V at 1.57 Å. At a charge of 0, with one unpaired electron and 63% of the atoms' spin on one V, it has 2 V at 2.25 to 2.60 Å, where O had 2 V at 1.57 to 2.59 Å.", "At a charge of 0 the defect can capture a hole from the valence-band top, which frees 1.61 eV. The atoms then move, by 0.9 amu^½ Å in mass-weighted distance, and give 0.50 eV to phonons, so the emission peaks at 1.10 eV. Of that relaxation, 0.23 eV is the correction for the cell's size, mostly for the ions' polarisation beyond it. The motion and its forces are only those within the cell. By the forces that set off that motion, the phonons' mean energy is 96 meV, and so the Huang–Rhys factor is 5.2. That makes the band 0.52 eV wide at half its height in the cold, and 0.53 eV at 300 K. The two states' parabolas cross 0.60 eV up, which is the classical barrier to capture without light. Any error in HSE06's gap passes into these energies. Stiff modes rule the phonons' mean energy, so the Huang–Rhys factor is a lower bound. The hole is taken from its band's edge, though by this method it first traps itself in this crystal, by perhaps 0.22 eV, which would lower the zero-phonon line by as much. In our tests in GaN, this method's emission peaks were 0.15 to 0.9 eV too low.", "At a charge of −1 the extra electrons spread widely from each of the search's usual starting structures that settled in PBEsol, whose conduction band lies too low. So three distorted starting structures were relaxed again at a k-point where that band lies 0.09 eV higher. None gave a settled structure with those electrons localised in the gap. A DX centre isn't ruled out.", "These numbers aren't settled, and are only for information. With the Fermi level at the valence-band top, the formation energy came out at 4.50 eV at a charge of −1.", "Cl₂ and O₂ are taken as no richer than at 1000 K and 1 bar, and all else is at 0 K. With the Fermi level less than 0.43 eV above the valence-band top its energy is below zero, so it would form until it had pushed the Fermi level back.", "The remaining notes are on the crystal's structure and ground state.", "The crystal lies 21 meV per atom above another structure of this formula, one from the Materials Project in space group P4/n too but with its atoms arranged differently."]}, "run_times": {"this_property": ["Our DFT code, r²SCAN single point, 2 runs (14 atoms): 7 s (54 k-points) and 11 s (216 k-points) on 4 vCPUs (AMD EPYC).", "Our DFT code, r²SCAN single point with band energies, 3 runs (14 atoms): from 6 s (54 k-points, bands at 6 k-points) to 12 s (54 k-points, bands at 67 k-points) on 4 vCPUs (AMD EPYC), summing to 28 s.", "Our DFT code, HSE06 single point with band energies (14 atoms, 54 k-points, bands at 1 k-point): 34 s on 16 vCPUs (AMD EPYC).", "Our DFT code, r²SCAN DFPT Γ-point phonons, permittivity and Born charges with their ground state (14 atoms, 90 k-points, further k-points of its own for the field's response): 34 s on 16 vCPUs (AMD EPYC).", "pydefect, finite-size charge corrections, 13 runs: 2 to 4 s each on 4 vCPUs (Intel Xeon), summing to 28 s.", "Our DFT code, r²SCAN+rVV10 single point, 4 runs (84 atoms, 1 k-point): from 30 s (charged cell) to 85 s (spin-polarised) on 4 vCPUs (Intel Xeon), summing to 3.6 min.", "Our DFT code, r²SCAN+rVV10 single point with band energies (14 atoms, 128 k-points, bands at 4 k-points): 11 s on 4 vCPUs (Intel Xeon).", "Its runs, timed or not, include those on the perfect crystal, and any on an element, but not those behind its hull of competing phases."]}}